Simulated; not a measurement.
{"formula": "ZnGaAlO4", "space_group": "Imma", "property": "surface energy and band edges", "of": {"face": "(1 1 0)", "termination": "half a plane of Zn, with 2 O at 0.92 Å beneath it as cut"}, "method": {"name": "r²SCAN on a slab, with HSE06 for the band edges that are marked so", "program": "dft", "known_error": "In our tests on ten faces, ionisation energies were on average 0.4 eV off in HSE06 and 0.8 in r²SCAN, and up to 1.1 and 1.7 too low (MgO), and seven faces' affinities 0.3 and 0.4 eV off on average, and up to 0.9 and 1.2; the surface energy is untested."}, "notes": ["The band edges are the crystal's own, and leave out the face's states in the gap.", "The cut leaves half of one plane on each side, and a face that ends in a whole plane can have very different values.", "The slab is bare and stoichiometric. A learned potential (PET-OMat) chose its cut and starting positions, from which r²SCAN relaxed it, with its middle held. A reconstruction may have been missed.", "The remaining notes are on the crystal's structure and ground state.", "The gap in r²SCAN is typically 20 to 30% too narrow, by our tests."], "structure": {"cell": {"a": 5.76, "b": 5.835, "c": 8.22}, "sites": [["Zn", "4e", 0, 0.25, 0.6266], ["Ga", "4a", 0, 0, 0], ["Al", "4c", 0.25, 0.25, 0.25], ["O", "8h", 0, 0.0309, 0.2414], ["O", "8i", 0.2298, 0.25, 0.0176]], "relaxed_in": "r²SCAN", "starting_structure": "a calculated one from the Alexandria database", "slab": {"atoms": 140, "thickness_A": 20.5, "surface_cell": {"a": 8.2, "b": 8.22, "gamma": 90.0}}}, "values": {"surface_energy_J_per_m2": 1.5, "ionisation_energy_eV": 6.82, "electron_affinity_eV": 2.9, "ionisation_energy_hse06_eV": 7.57, "electron_affinity_hse06_eV": 2.46, "gap_at_face_eV": 3.16, "filled_surface_states_above_valence_top_eV": 0.58, "empty_surface_states_below_conduction_bottom_eV": 0.19, "tensile_surface_stress_averaged_over_directions_N_per_m": 1.2, "outer_atoms_move_out_from_slab_middle_A": {"Zn": -0.58}}, "ground_state": {"method": "r²SCAN", "program": "dft", "energy_above_hull_meV_per_atom": 8, "magnetic_order": "none"}, "notes_on_the_results": {"notes": ["The cut breaks 5.9 Al–O (1.93 Å), 5.9 Ga–O (1.98 Å) and 5.9 Zn–O (1.96 to 1.97 Å) bonds per nm², for the two new faces together."]}, "run_times": {"this_property": ["The learned potential PET-OMat, first guess at the structure, which DFT may not use (14 atoms): 7 s on 4 vCPUs (AMD EPYC).", "The learned potential PET-OMat, screening and relaxations of candidate slabs, 3 runs (at most 128 atoms): from 2.1 min (1 face) to 7.6 min (12 faces) on 16 vCPUs, summing to 14 min.", "r²SCAN relaxation in a fixed cell (84 atoms, 4 k-points, cell with vacuum, 5 steps): 4 s on one H100 GPU.", "r²SCAN relaxation in a fixed cell, 5 runs (cell with vacuum): from 24 s (56 atoms, 6 k-points, 6 steps) to 80 s (140 atoms, 4 k-points, 5 steps) on 16 vCPUs (AMD EPYC), summing to 4.3 min.", "r²SCAN single point, 5 runs: from 6 s (28 atoms, 54 k-points) to 50 s (84 atoms, 9 k-points, cell with vacuum) on 4 vCPUs (AMD EPYC), summing to 1.9 min.", "r²SCAN single point, 8 runs (cell with vacuum): from 16 s (84 atoms, 4 k-points) to 84 s (140 atoms, 9 k-points) on 16 vCPUs (AMD EPYC), summing to 5.2 min.", "r²SCAN single point with band energies, 3 runs (cell with vacuum): from 88 s (84 atoms, 12 k-points, bands at 22 k-points) to 3.0 min (140 atoms, 9 k-points, bands at 16 k-points) on 16 vCPUs (AMD EPYC), summing to 6.4 min.", "r²SCAN single point with band energies (14 atoms, 48 k-points, bands at 1 k-point): 7 s on 4 vCPUs (AMD EPYC).", "HSE06 single point with band energies (14 atoms, 48 k-points, bands at 2 k-points): 8 s on 16 vCPUs (AMD EPYC 9R45).", "HSE06 single point, 3 runs (cell with vacuum): from 9.4 min (56 atoms, 6 k-points) to 89 min (84 atoms, 4 k-points) on 16 vCPUs (AMD EPYC), summing to 2.1 h.", "Together these used 42 vCPU-hours and 4 s of an H100.", "These runs were for 3 cuts of its faces together."]}}